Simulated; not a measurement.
{"property": "core-level binding energies and their shifts (XPS)", "surface": "Ru(0001), with a quarter layer of O in hcp hollows (2×2)", "species": "ClF3 (chlorine trifluoride), after a reaction on the surface. It is split into Cl (bonded to the surface's Ru) and 3 × F (bonded to the surface's Ru). Within the adsorbate 3 Cl–F bonds opened.", "structure_from": "r²SCAN+rVV10 in our DFT code relaxed it, after a search with a learned potential. That search was for the whole adsorbate and met this product on the way, so other products may lie lower, and the barrier to it wasn't calculated. In that functional it lies at -9.67 eV from the clean slab and the free adsorbate.", "series": ["Core levels of the products of the adsorption of fluorinating gases on Ru(0001), with a quarter layer of O in hcp hollows (2×2), changing the gas", "Core levels of the products of the adsorption of the compounds MF3 on Ru(0001), with a quarter layer of O in hcp hollows (2×2), changing the central atom M", "Core levels of the products of the adsorption of ClF3 on metals with adsorbed O, changing the metal, with its usual cover of O", "Core levels of the products of the adsorption of ClF3 on the metals, nitrides and oxides that meet in selective deposition, changing the surface", "Core levels of the products of the adsorption of ClF3 on Ru(0001), changing how the surface is ended"], "slab": "The slab was cut from the bulk crystal, with 4 atomic layers. The lowest 2 are held at the bulk's places. Here its cell has 64 Ru, 4 O, Cl and 3 F in all, on 1.01 nm², which makes 0.99 of the added species per nm².", "definition": "A binding energy is the energy that takes one electron out of that atom's core shell, with the other electrons relaxed and the nuclei held, as in the main line of an X-ray photoelectron spectrum (XPS). It counts from the Fermi level. For a shift from a gas, the clean face's work function is added. A shift is this line less the other, so that a positive one is a higher binding energy. Its initial-state part is the change in the depth of the shell's Kohn–Sham level without a hole, and its final-state part is the rest, which is negative where the hole is better screened. Satellites, multiplets and vibrations are left out.", "method": "Plane-wave PAW DFT in VASP 6.6.1, in r²SCAN, RPBE and PBEsol, all on that one structure, with a cutoff of 450 eV, real-space projectors, Gaussian smearing of 0.15 eV, a shifted 3×3 mesh, and the Coulomb kernel cut off across the vacuum. The PAW files are Ru, O, Cl_GW and F. Each energy is the difference of two self-consistent total energies, with and without the hole (ΔSCF). The hole is spherical and has no spin, and the rest of the core is frozen. The runs have no spin. The electron goes to the Fermi level. Our own classical correction, for a charge and its mirror image with the calculated dipole, takes out the repulsion of the hole's periodic images. Charges are Bader's, from critic2, and count the hole's own. They're only a rough guide to a shift, since a hole makes its atom's basin swell, and the border between two atoms of one element moves easily. So a species' gain of Bader electrons overstates what the hole draws from the slab, most of all where its atom is bonded to the surface. A bond here is a distance within about 0.4 Å of the sum of two covalent radii.", "scale": "The calculation gives only differences, so each functional is made to match one measured line of each element, which no shift depends on: Cl 2p3/2 at 207.39 eV in HCl gas (as given by Beach, 1985); F 1s at 694.31 eV in HF gas (as given by Beach, 1985); Ru 3d5/2 at 280 eV from the Fermi level in ruthenium (as given by the X-Ray Data Booklet).", "known_errors": "Our lab check was on faces of metals, clean and with atoms or small molecules. r²SCAN missed 19 measured shifts of the substrate's own top atoms by 0.07 eV on average, or 20% of their mean size (RPBE by 0.06 eV and PBEsol by 0.06 eV), and by 0.1 at most, and had the right sign in 15 of the 15 of 0.2 eV or more. It missed 34 binding energies by 0.20 eV on average, or 0.05% (RPBE by 0.26 eV and PBEsol by 0.27 eV), and by 0.7 at most. In a change of those from one species or surface to another it missed by 0.29 eV, or 23% of the changes' mean size. That met our own marks. It had no case like this one, with such a species on this sort of substrate, so these values' errors may be larger. On the molecules by which we chose the PAW files, r²SCAN's shifts differed on average from those of all-electron PySCF, whose whole core relaxes, by 0.09 eV for Cl (3%; 7 molecules; 0.03 eV in the final-state part alone), 0.03 eV for F (3%; 8 molecules; 0.01 eV in the final-state part alone) and 0.34 eV for Ru (5%; 3 molecules; 0.07 eV in the final-state part alone). In tests on Al, Cu or Ru, a line moved by 0.02 eV on average and 0.07 at most with the holes twice as far apart, at the same coverage (6 holes, in PBEsol); by 0.01 eV on average and 0.02 at most with a finer k-mesh (6 holes, in PBEsol); by 0.04 eV on average and 0.14 at most with a cutoff of 600 eV and exact projectors (6 holes, in r²SCAN). At the top of a tall species the holes' distance moved one by 0.11 eV. No thicker slab of a metal was tested. No shift of a surface species from a free molecule was checked against measurements, and such a one also has the error of the face's vacuum level. The lines are for this coverage, and include the field of the species in the other cells. In three PBEsol tests outside metals, a quarter of the coverage moved a line by 0.14 to 0.37 eV, or 14 to 27% of the species' change to the vacuum level. A line also depends on its structure: bonds 0.02 Å shorter moved one molecule's Hf 4f by 0.22 eV.", "substrate": {"about": "Its own lines are of a hole in a supercell of 96 atoms of the bulk crystal, at the slab's calculated lattice. The scales' crystals have lattices of their own, so even a pure metal's line can differ a little from the one that sets its scale.", "binding_energy_eV": {"Ru 3d5/2": {"r²SCAN": 279.99, "RPBE": 280.0, "PBEsol": 279.99}}, "clean_face's_work_function_eV": {"r²SCAN": 5.21, "RPBE": 5.02, "PBEsol": 5.3}, "work_function_with_the_species_in_r²SCAN_eV": 6.27}, "lines": [{"line": "Cl 2p3/2", "atom": "Cl1", "which_is": "Cl, bonded to 3 Ru of the surface", "atoms_like_it_with_itself": 1, "bond_lengths_ang": {"surface Ru": [2.44, 2.44, 2.44]}, "height_over_the_clean_face's_outermost_heavy_atom_ang": 0.8, "binding_energy_eV": {"r²SCAN": 198.49, "RPBE": 198.61, "PBEsol": 198.7}, "shifts": [{"from": "free ClF3's Cl bonded to 3 F", "eV": {"r²SCAN": -9.09, "RPBE": -8.86, "PBEsol": -8.58}, "initial-state_part_in_r²SCAN_eV": -4.91, "final-state_part_in_r²SCAN_eV": -4.18}], "in_r²SCAN": {"bader_charge_without_and_with_the_hole_e": [-0.29, 0.07], "species'_gain_of_bader_electrons_with_the_hole": 0.69, "correction_for_the_hole's_images_already_included_eV": -0.01}}, {"line": "F 1s", "atom": "F2", "which_is": "F, bonded to Ru of the surface", "atoms_like_it_with_itself": 3, "bond_lengths_ang": {"surface Ru": [1.92]}, "height_over_the_clean_face's_outermost_heavy_atom_ang": 0.7, "binding_energy_eV": {"r²SCAN": 681.97, "RPBE": 682.08, "PBEsol": 682.18}, "shifts": [{"from": "free ClF3's F bonded to Cl (the mean of 3 such atoms, at 693.16 eV in r²SCAN, which lie from 692.35 to 694.77)", "eV": {"r²SCAN": -5.98, "RPBE": -5.89, "PBEsol": -5.69}, "initial-state_part_in_r²SCAN_eV": -2.59, "final-state_part_in_r²SCAN_eV": -3.39}], "in_r²SCAN": {"bader_charge_without_and_with_the_hole_e": [-0.59, 0.01], "species'_gain_of_bader_electrons_with_the_hole": 0.47, "correction_for_the_hole's_images_already_included_eV": -0.02}}, {"line": "Ru 3d5/2", "atom": "Ru3", "which_is": "surface Ru bonded to 9 Ru, and to F of the species", "atoms_like_it_with_itself": 3, "bond_lengths_ang": {"Ru": "2.57 to 2.72", "species F": [1.92]}, "height_over_the_clean_face's_outermost_heavy_atom_ang": -1.2, "binding_energy_eV": {"r²SCAN": 280.03, "RPBE": 280.05, "PBEsol": 280.07}, "shifts": [{"from": "the substrate's own line", "eV": {"r²SCAN": 0.04, "RPBE": 0.05, "PBEsol": 0.07}, "initial-state_part_in_r²SCAN_eV": 0.12, "final-state_part_in_r²SCAN_eV": -0.08}], "in_r²SCAN": {"bader_charge_without_and_with_the_hole_e": [0.34, 0.01], "correction_for_the_hole's_images_already_included_eV": 0.0}}, {"line": "Ru 3d5/2", "atom": "Ru4", "which_is": "surface Ru bonded to O and 9 Ru, and to Cl of the species", "atoms_like_it_with_itself": 3, "bond_lengths_ang": {"O": [2.01], "Ru": "2.58 to 2.84", "species Cl": [2.44]}, "height_over_the_clean_face's_outermost_heavy_atom_ang": -1.1, "binding_energy_eV": {"r²SCAN": 280.22, "RPBE": 280.2, "PBEsol": 280.21}, "shifts": [{"from": "the substrate's own line", "eV": {"r²SCAN": 0.22, "RPBE": 0.21, "PBEsol": 0.22}, "initial-state_part_in_r²SCAN_eV": 0.27, "final-state_part_in_r²SCAN_eV": -0.05}], "in_r²SCAN": {"bader_charge_without_and_with_the_hole_e": [0.38, 0.05], "correction_for_the_hole's_images_already_included_eV": 0.0}}], "agreement_of_the_functionals": {"shifts_whose_sign_they_agree_on": 3, "shifts_whose_sign_they_disagree_on": 0, "other_shifts_within_0.1_eV_of_zero_in_one_or_more": 1, "their_mean_span": "0.21 eV, or 6% of the shifts' mean size"}, "clean_face's_top_atoms'_binding_energies_in_r²SCAN_eV": ["Ru bonded to O and 9 Ru, 1.1 Å deep: 280.10", "Ru bonded to 9 Ru, 1.2 Å deep: 279.49", "Ru bonded to 12 Ru, 3.2 Å deep: 280.20"], "structure": {"about": "In Å, with z along the outward normal. The atoms with lines are numbered, and the rest of the species and the slab's nearest atoms follow.", "cell_ang": [[10.788, 0.0, 0.0], [-5.394, 9.343, 0.0], [0.0, 0.0, 19.0]], "atoms": ["Cl1 0.00 0.00 0.00", "F2 2.76 -1.59 -0.06", "Ru3 0.00 3.14 -1.97", "Ru4 0.00 -1.50 -1.92", "F -2.77 -1.59 -0.05", "F -0.01 3.19 -0.05", "Ru -2.72 -1.57 -1.97", "Ru 2.71 -1.57 -1.97", "O 0.00 -3.18 -0.82", "Ru -1.30 0.75 -1.92", "Ru 1.30 0.75 -1.92", "Ru 1.36 3.90 -4.00", "Ru -1.36 3.90 -4.00", "Ru -1.34 -0.78 -4.00", "Ru 0.00 1.55 -4.00", "Ru 1.34 -0.77 -4.00", "Ru 0.00 -3.12 -4.05", "Ru 1.44 5.40 -1.93", "Ru -1.44 5.40 -1.93", "Ru 2.71 3.21 -1.93", "Ru -2.72 3.21 -1.93", "Ru -1.43 -3.95 -1.93", "Ru 1.43 -3.96 -1.93", "O 0.00 6.23 -0.84", "Ru 5.39 -1.46 -1.93", "O 2.76 1.59 -0.82", "O 8.03 1.59 -0.81", "Ru 4.14 0.74 -1.93", "Ru 6.65 0.75 -1.93"]}, "run_times": ["the ground state of a slab in VASP, in PBEsol and then RPBE and then r²SCAN (72 atoms): 1,456 s on 16 vCPUs (Intel Xeon).", "a core hole of a slab in VASP, in PBEsol and then RPBE and then r²SCAN, 4 runs (72 atoms): 960 to 1,758 s each on 16 vCPUs (AMD EPYC, Intel Xeon)."]}